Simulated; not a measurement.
{"formula": "Mg2AlVO6", "space_group": "R3", "property": "elastic stiffness", "method": {"name": "r²SCAN, from the stresses under strains of about 1% with the atoms relaxed, at 0 K", "program": "dft", "known_error": "In our tests of r²SCAN on semiconductors and insulators without moments, the bulk modulus was typically 6% from the measured one (167 crystals), and the shear modulus 4%, mostly too high (57)."}, "notes": ["The constants are the independent ones, in Voigt's notation, with x along a and y in the plane of a and b.", "The first three moduli are a polycrystal's, as Hill's means of Reuss's and Voigt's bounds, and they give the sound speeds and the Debye temperature. The hydrostatic bulk modulus is a single crystal's, in the limit of zero pressure. The minimum conductivity is Cahill's estimate of what vibrations alone would carry in the same solid fully disordered, at high temperature, and isn't the crystal's.", "An elastically stable crystal can still have unstable vibrations.", "The remaining notes are on the crystal's structure and ground state.", "In our tests on thirteen oxides of pentavalent V, the gap in r²SCAN was from 13% narrower than the measured one to 30% wider, and more often wider."], "structure": {"cell": {"a": 4.979, "c": 13.22}, "sites": [["Mg", "3a", 0, 0, 0], ["Mg", "3a", 0, 0, 0.4904], ["Al", "3a", 0, 0, 0.7127], ["V", "3a", 0, 0, 0.2098], ["O", "9b", 0.0509, 0.7027, 0.7738], ["O", "9b", 0.0534, 0.3372, 0.2735]], "relaxed_in": "r²SCAN", "starting_structure": "a calculated one from the Alexandria database"}, "values": {"bulk_modulus_GPa": 168, "shear_modulus_GPa": 84.8, "young_modulus_GPa": 218, "poisson_ratio": 0.28, "elastically_stable": true, "elastic_constants_GPa": {"C11": 340, "C12": 127, "C13": 77.4, "C33": 285, "C44": 68.9, "C14": 36.0, "C15": 4.5}, "density_g_per_cm3": 3.91, "hydrostatic_bulk_modulus_GPa": 166, "bulk_modulus_bounds_GPa": [166, 170], "shear_modulus_bounds_GPa": [75.1, 94.5], "universal_anisotropy_index": 1.3, "bulk_over_shear_modulus": 1.98, "young_moduli_along_x_y_z_GPa": [248, 248, 259], "linear_compressibilities_along_x_y_z_per_TPa": [1.71, 1.71, 2.58], "longitudinal_sound_speed_km_per_s": 8.48, "transverse_sound_speed_km_per_s": 4.66, "mean_sound_speed_km_per_s": 5.19, "debye_temperature_K": 731, "minimum_lattice_thermal_conductivity_W_per_m_K": 2.2}, "ground_state": {"method": "r²SCAN", "program": "dft", "energy_above_hull_meV_per_atom": 113, "magnetic_order": "none"}, "run_times": {"this_property": ["r²SCAN relaxation in a fixed cell for the elastic constants, 5 runs (10 atoms, 6×6×6 k-mesh): from 6 s (2 steps) to 20 s (5 steps) on 16 vCPUs (AMD EPYC), summing to 77 s."]}}